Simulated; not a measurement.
{"formula": "Y2Mo2O7", "space_group": "I4_1/a", "property": "a calculation that gave no result", "of": {"calculation": "magnetocrystalline anisotropy", "settings": {"functional": "r2SCAN", "self-consistent": false}}, "method": {"name": "magnetocrystalline anisotropy, for the crystal as relaxed in r²SCAN+U (U = 2.7 eV on Mo)", "program": "dft"}, "notes": ["The remaining notes are on the crystal's structure and ground state.", "The gap in r²SCAN+U may be too narrow, but a U on Mo or W can also open a gap in a crystal that is really a metal.", "r²SCAN+U can choose the wrong magnetic order, or give one to a crystal that really has none.", "With a U, an order of the d orbitals can distort a crystal far more than it really does."], "structure": {"origin_choice": 2, "cell": {"a": 7.288, "c": 10.278}, "sites": [["Y", "8c", 0, 0, 0], ["Mo", "8d", 0, 0, 0.5], ["O", "4a", 0, 0.25, 0.125], ["O", "8e", 0, 0.25, 0.413], ["O", "16f", 0.2102, 0.0337, 0.6334]], "relaxed_in": "r²SCAN+U (U = 2.7 eV on Mo)", "starting_structure": "a measured one from the Crystallography Open Database"}, "ground_state": {"method": "r²SCAN+U", "program": "dft", "energy_above_hull_meV_per_atom": 0, "magnetic_order": "ferromagnetic"}, "notes_on_the_results": {"notes": ["The anisotropy is not settled, since r²SCAN loses the gap that the crystal has in its ground state. The finest k-mesh has 125 points, with a smearing of 0.1 eV.", "The remaining notes are on the crystal's structure and ground state.", "The crystal's relaxation began in space group Fd-3m with 22 atoms in the primitive cell, and didn't keep that symmetry."]}, "run_times": {"this_calculation": ["r²SCAN single point with force-theorem magnetic anisotropy, stopped by an error (22 atoms, 4×4×4 k-mesh, spin-polarised): 48 s on 16 vCPUs (AMD EPYC).", "r²SCAN single point (22 atoms, 4×4×4 k-mesh, spin-polarised): 51 s on 4 vCPUs (Intel Xeon).", "r²SCAN single point (22 atoms, 5×5×5 k-mesh, spin-polarised): 17 s on 16 vCPUs (AMD EPYC).", "pymatgen, Ewald sums of magnetic dipoles: 1 s on 4 vCPUs (AMD EPYC).", "Together these used 21 vCPU-minutes."]}}